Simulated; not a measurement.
{"formula": "LiTlPu2S4", "space_group": "Cmcm", "property": "relaxed structure and formation energy", "method": {"name": "r²SCAN", "program": "dft", "known_error": "On compounds of Pa to Cm in our tests, with or without rVV10, it missed over 50 measured formation enthalpies by 0.07 to 0.08 eV per atom and 147 volumes by 2.2% on average."}, "notes": ["A learned potential took the relaxation's first steps, and DFT finished it. No distortion of lower symmetry was looked for, except any that an order of spins or orbitals brings, so the crystal may be unstable against one.", "The values with spin–orbit coupling rest on a further run, with no atom moved and the spins started along c. All the others leave it out. With Pa to Cm we haven't tested the coupling's effect on the formation energy against measurement, and it can differ much between functionals and between programs.", "The hull is built from a list of measured and predicted phases of these elements, in the same method. Most of those were relaxed by a learned potential and then loosely by DFT, which in a few left the potential's cell as it was.", "In our tests the cohesive energies of Th to Cm missed by up to 1 eV per atom.", "Without spin–orbit coupling, which lowers free atoms of Tl, Pb, Bi and Po, the cohesive energy is too high.", "The density takes Pu's mass number as 244.", "A label such as S1 counts that element's sites, in the structure's order.", "Our list of phases has no other structure of this formula, so none was compared.", "A partly filled 5f shell has several states in r²SCAN, and a calculation can end in one that is up to 0.1 eV per atom above the lowest, with another gap and another ranking of the magnetic orders.", "The moments on plutonium are the spins alone, without the orbital moment, which opposes the spin and is usually as large or larger. The real moments on plutonium, and their order, may be quite different, or they may vanish. With five 5f electrons plutonium's real moment is about 1 μB at most, and with six it is zero, so a larger spin here doesn't mean a larger real moment.", "Plutonium has no stable isotope, so this crystal is radioactive.", "With spin–orbit coupling a gap in r²SCAN is usually too narrow, so it needn't be nearer the real one than the gap without.", "r²SCAN can choose the wrong magnetic order, or give one to a crystal that really has none."], "caution": "Some of these results are doubtful; see the notes after them.", "structure": {"cell": {"a": 4.106, "b": 13.793, "c": 14.112}, "sites": [["Li", "4c", 0, 0.1676, 0.25], ["Tl", "4c", 0, 0.8979, 0.25], ["Pu", "8f", 0, 0.3682, 0.5587], ["S", "4a", 0, 0, 0], ["S", "4c", 0, 0.5738, 0.25], ["S", "8f", 0, 0.2577, 0.1073]], "relaxed_in": "r²SCAN", "before_relaxation": {"source": "a calculated one from the Alexandria database", "left_out_as_compressed": true, "compared_with": "the relaxed cell, which is over 3% larger"}}, "values": {"formation_energy_eV_per_atom": -1.718, "energy_above_hull_meV_per_atom": 16, "cohesive_energy_eV_per_atom": 4.46, "band_gap_eV": 0.67, "gap_is_direct": true, "least_direct_gap_eV": 0.67, "density_g_per_cm3": 6.88, "volume_Å3_per_atom": 24.97, "magnetic_order": "antiferromagnetic", "kind_of_order_is_decided_in_this_method": true, "net_moment_μB_per_formula_unit": 0.0, "formation_energy_with_spin_orbit_eV_per_atom": -1.675, "band_gap_with_spin_orbit_eV": 0.53, "dimensions_of_bonding": 3, "is_polar": false, "nearest_neighbours_Å": {"Li–S": 2.37, "Pu–S": 2.77, "Tl–S": 3.18}, "neighbours": {"Li": "4 S (2 at 2.37 and 2 at 2.43 Å) [LiS₄ tetrahedron, angles 106 to 117°]", "Tl": "8 S (2 at 3.18, 4 at 3.47 and 2 at 3.80 Å) and 3 Li (1 at 3.72 and 2 at 3.78 Å) [1 more S at 4.47 Å]", "Pu": "6 S at 2.77 to 2.86 Å [PuS₆ octahedron, angles 82 to 96°]", "S1": "4 Pu at 2.86 Å and 2 Tl at 3.80 Å", "S2": "2 Li at 2.43 Å (116° apart), 2 Pu at 2.82 Å and 2 Tl at 3.18 Å", "S3": "1 Li at 2.37 Å, 3 Pu (2 at 2.77 and 1 at 2.79 Å) and 2 Tl at 3.47 Å"}, "shortest_distances_of_other_pairs_Å": {"Li–Pu": 3.43, "Pu–Pu": 4.0}, "lowest_mixture_of_other_formulas": [{"formula": "TlPuS2", "space_group": "R-3m", "share_of_atoms": 0.5, "formation_energy_eV_per_atom": -1.547, "structure_is_from": "Alexandria"}, {"formula": "Pu2S3", "space_group": "Pnma", "share_of_atoms": 0.312, "formation_energy_eV_per_atom": -2.167, "structure_is_by_analogy": true}, {"formula": "Li2S", "space_group": "Fm-3m", "share_of_atoms": 0.188, "formation_energy_eV_per_atom": -1.511, "structure_is_from": "the Materials Project"}], "energy_above_that_mixture_meV_per_atom": 16}, "notes_on_the_results": {"notes": ["Through its 4 S, Li shares edges with 3 Tl and 4 Pu, and corners with 2 Li (Li–S–Li 116°), 2 Tl and 2 Pu. Through its 8 S, Tl shares faces with 2 Tl, edges with 3 Li and 10 Pu, and corners with 2 Li, 2 Tl and 4 Pu. Through its 6 S, Pu shares edges with 2 Li, 5 Tl and 5 Pu, and corners with 1 Li, 2 Tl and 3 Pu (Pu–S–Pu 147 to 180°).", "The formation energy is relative to bcc Li, hcp Tl, distorted δ-Pu (not its usual form, antiferromagnetic in r²SCAN, unlike the real metal) and orthorhombic S₈.", "Its gap is called direct or indirect in the zone of the magnetic cell, which is twice as large as the crystal's primitive cell and folds its bands. r²SCAN puts the filled 5f levels of plutonium too high and the empty ones too low, so the real gap may be much wider than r²SCAN's.", "Spin–orbit coupling changes the gap by at most a third, and on average narrows the direct gaps by under a third of the least one, so the bands are taken not to be inverted by it. Its band edges weren't searched for again with spin–orbit coupling, so its gap with that may be too wide."]}, "run_times": {"relaxation_and_ground_state": ["The learned potential PET-OMat, first guess at the structure, which DFT may not use (16 atoms): 7 s on 4 vCPUs (AMD EPYC).", "r²SCAN single point, 4 runs (16 atoms, spin-polarised): from 76 s to 5.0 min (both of those: 48 k-points, light settings) on 4 vCPUs, summing to 9.7 min.", "r²SCAN single point, 11 runs (spin-polarised): from 16 s (16 atoms, 48 k-points, light settings) to 80 s (16 atoms, 96 k-points) on 16 vCPUs (Intel Xeon), summing to 8.5 min.", "r²SCAN relaxation, 4 runs (spin-polarised): from 1.8 min (16 atoms, 96 k-points, 2 steps) to 7.4 min (16 atoms, 96 k-points, 12 steps) on 16 vCPUs (Intel Xeon), summing to 18 min.", "r²SCAN single point with band energies, 3 runs (32 atoms, spin-polarised): from 32 s (20 k-points, bands at 9 k-points) to 7.0 min (48 k-points, bands at 66 k-points) on 16 vCPUs, summing to 10 min.", "r²SCAN+SOC single point with band energies (32 atoms, 20 k-points, bands at 9 k-points): 18 min on 16 vCPUs (Intel Xeon).", "Together these used 15 vCPU-hours."]}}